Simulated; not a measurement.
{"formula": "CsLaMgBr6", "space_group": "P-31c", "property": "spin–orbit splittings at the band edges", "method": {"name": "r²SCAN with spin–orbit coupling", "program": "dft", "known_error": "In our tests on 11 semiconductors with no atom heavier than tellurium, r²SCAN's split-off energies were typically 5% under the measured ones (in Carrier and Wei, arXiv:cond-mat/0403409), while its gaps are usually too narrow, and its spin splittings have had only one test against measurement (Sakano et al., arXiv:1205.3005)."}, "notes": ["The bands, and so the gap, were made self-consistent with spin–orbit coupling, with no atom moved.", "The crystal has an inversion, which with time reversal keeps every level twofold, so no band's spins are split.", "The remaining notes are on the crystal's structure and ground state.", "The gap of a halide in r²SCAN+rVV10 is typically 25 to 35% too narrow, by our tests."], "values": {"r²SCAN_gap_without_the_coupling_eV": 4.55, "r²SCAN_gap_with_the_coupling_eV": 4.34, "valence_top_at": "Γ", "conduction_bottom_at": "Γ", "valence_spin_splitting_meV": 0, "valence_spin_splitting_coefficient_α_eV_Å": 0, "conduction_spin_splitting_meV": 0, "conduction_spin_splitting_coefficient_α_eV_Å": 0}, "structure": {"cell": {"a": 7.308, "c": 15.62}, "sites": [["Cs", "2b", 0, 0, 0], ["La", "2c", "1/3", "2/3", 0.25], ["Mg", "2d", "2/3", "1/3", 0.25], ["Br", "12i", 0.0265, 0.3845, 0.6473]], "relaxed_in": "r²SCAN+rVV10", "starting_structure": "a calculated one from the Alexandria database"}, "ground_state": {"method": "r²SCAN+rVV10", "program": "dft", "energy_above_hull_meV_per_atom": 88, "magnetic_order": "none"}, "notes_on_the_results": {"notes": ["Without the coupling, neither edge is a threefold level that lies clear of the other bands, so no split-off energy is given."]}, "run_times": {"this_property": ["r²SCAN single point, 2 runs (18 atoms): 15 s (32 k-points) and 26 s (75 k-points) on 4 vCPUs (Intel Xeon).", "r²SCAN single point with band energies (18 atoms, 32 k-points, bands at 28 k-points): 13 s on 16 vCPUs (Intel Xeon).", "r²SCAN single point with band energies (18 atoms, 32 k-points, bands at 9 k-points): 15 s on 4 vCPUs (Intel Xeon).", "r²SCAN+SOC single point with band energies (18 atoms, 32 k-points, with a search for the band edges over many further k-points): 24 s on 16 vCPUs (AMD EPYC).", "Together these used 14 vCPU-minutes."]}}